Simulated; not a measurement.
{"formula": "Ce3CCl5", "space_group": "C2/c", "property": "effective masses", "method": {"name": "r²SCAN+U without spin–orbit coupling or phonons, as the bare bands' conductivity masses, averaged over each edge's carriers at 300 K", "program": "The DFT code and BoltzTraP2 26.3.1"}, "notes": ["A carrier's mass is the harmonic mean over directions.", "The distance to the next band is the least at one k-point, among the states within 0.1 eV of the edge.", "A density-of-states mass is that of one band with both spins which would hold as many carriers.", "The moments are held in their order, which a real crystal may have lost at 300 K. Another order, even of nearly the same energy, can halve or double a heavy mass.", "Values are capped at 50 mₑ. A heavier mass is only rough, and the interpolation's noise can make it far too light.", "These masses can depend strongly on the U, and with the same U two codes differed by a quarter in one of our tests. Real carriers in such a crystal may hop as small polarons, which are left out.", "Coordinates of k are in the reciprocal axes of the conventional cell.", "The remaining notes are on the crystal's structure and ground state.", "In our tests on UO₂, CeO₂ and CeF₃, the gap in r²SCAN+U was about 1 to 3 eV too narrow (against the measured gaps in Chen and Kaltsoyannis, J. Phys. Chem. C 126, 11426, 2022; Lukens et al., Chemical Science, 2023; and Itoh et al., Journal of Luminescence, 2009).", "r²SCAN+U can choose the wrong magnetic order, or give one to a crystal that really has none."], "caution": "Some of these results are doubtful; see the notes after them.", "values": {"electron_mass_mₑ": "over 50", "electron_masses_by_direction_mₑ": {"along b": 27, "at 13° from c": "over 50", "at 13° from the normal to the bc plane": "over 50"}, "electron_density_of_states_mass_mₑ": 14, "effective_density_of_conduction_states_at_300_K_per_cm3": 1.4e+21, "conduction_bottom_at": "zone-boundary point k = (0.5, 0.5, −0.5)", "distance_to_the_next_conduction_band_of_its_spin_eV": 0.0, "distance_to_the_conduction_bottom_of_the_other_spin_eV": 0.53, "hole_mass_mₑ": "over 50", "hole_masses_by_direction_mₑ": {"along a": "over 50", "along b": "over 50", "normal to the ab plane": "over 50"}, "hole_density_of_states_mass_mₑ": 18, "effective_density_of_valence_states_at_300_K_per_cm3": 1.9e+21, "valence_top_at": "zone-boundary point k = (0.5, 0.5, −0.5)", "distance_to_the_next_valence_band_of_its_spin_eV": 0.0, "distance_to_the_valence_top_of_the_other_spin_eV": 0.71}, "structure": {"cell": {"a": 14.031, "b": 8.739, "c": 15.887, "beta": 97.55}, "sites": [["Ce", "8f", 0.1274, 0.0864, 0.437], ["Ce", "8f", 0.1423, 0.3555, 0.9538], ["Ce", "8f", 0.2178, 0.3727, 0.2026], ["C", "8f", 0.2293, 0.1187, 0.9292], ["Cl", "8f", 0.0182, 0.137, 0.5814], ["Cl", "8f", 0.0246, 0.3737, 0.0987], ["Cl", "8f", 0.1268, 0.0897, 0.2562], ["Cl", "8f", 0.1325, 0.3528, 0.7645], ["Cl", "8f", 0.2391, 0.3601, 0.4051]], "relaxed_in": "r²SCAN+U (U = 1 eV on Ce)", "starting_structure": "a calculated one from the Materials Project"}, "ground_state": {"method": "r²SCAN+U", "program": "dft", "energy_above_hull_meV_per_atom": 0, "magnetic_order": "ferromagnetic", "kind_of_order_is_decided_in_this_method": false}, "notes_on_the_results": {"notes": ["Electrons, whose edge lies at the zone-boundary point k = (0.5, 0.5, −0.5): 26.6 mₑ along b, 130 at 13° from c and 170 at 13° from the normal to the bc plane, with a harmonic mean of 59. Their density-of-states mass, that of one band with both spins which would hold as many carriers as all their valleys do, is 14.4 mₑ. At the edge's own wavevector, the next band of its spin lies 0.01 eV higher. Among the states within 0.1 eV of the edge, that vertical distance falls to zero. The other spin's edge lies about 0.53 eV higher.", "Holes, whose edge lies at the zone-boundary point k = (0.5, 0.5, −0.5): 110 mₑ along a, 250 along b and 13000 normal to the ab plane, with a harmonic mean of 220. Their density-of-states mass, that of one band with both spins which would hold as many carriers as all their valleys do, is 18.0 mₑ. At the edge's own wavevector, the next band of its spin lies 0.02 eV lower. Among the states within 0.1 eV of the edge, that vertical distance falls to zero. The other spin's edge lies about 0.71 eV lower.", "HSE06 puts the conduction bottom near k = (0, 0.67, 0), so the electrons' masses may differ from these.", "HSE06 puts the valence top at Γ, so the holes' masses may differ from these.", "The gap of these bands, 1.44 eV, is well under HSE06's, 3.22, so their edges may be other states than the real ones, or have other shapes.", "The conduction band may be cerium's 4f, which r²SCAN misplaces.", "The interpolation failed our checks on a uniform k-mesh of 64 points, so these masses are from one of 147, with any finer points near the band edges.", "The remaining notes are on the crystal's structure and ground state.", "The magnetic order is undecided, since the runs disagree on how the lowest states rank."], "on_the_method": {"known_error": "We have no test on magnets or on bands as narrow as its electrons' and holes', whose masses depend strongly on the functional and the U, and whose real carriers often hop as small polarons."}}, "run_times": {"this_property": ["r²SCAN+U single point with band energies, 14 runs (36 atoms, 42 k-points, spin-polarised): from 10 min to 17 min (both of those: bands at 160 k-points) on 16 vCPUs (AMD EPYC), summing to 3.4 h.", "BoltzTraP2, band interpolation and Boltzmann transport, 2 runs (36 atoms, 43 bands): 7 s (31 irreducible k-points) and 8 s (141 irreducible k-points) on 4 vCPUs (AMD EPYC).", "Together these used 54 vCPU-hours."]}}